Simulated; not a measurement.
{"formula": "Ba2BiInSe5", "space_group": "Cmc2_1", "property": "an insulator's quasiparticle gap, as photoemission measures it", "method": {"name": "G₀W₀, starting from the crystal as relaxed in r²SCAN+rVV10", "program": "dft", "settings": {"start": "r²SCAN"}, "as_run": ["G₀W₀ from r²SCAN, by the DFT code, on the structure that r²SCAN+rVV10 relaxed in the DFT code, with the screening's full dependence on frequency and without spin–orbit coupling or phonons."], "by_quantity": ["band gap, least direct gap: G₀W₀ from r²SCAN"], "in_general": "One step of many-body perturbation theory corrects a starting functional's band edges for screened exchange and correlation. Excitons, phonons and spin–orbit coupling, which usually lower absorption edges, are left out. Started from r²SCAN it averaged 0.1 eV above 24 simple solids' measured gaps, and started from HSE06 0.3, scattering by 0.2. From r²SCAN, shallow filled d levels left gaps too narrow, by 1.4 eV in CuCl and 0.5 in ZnO, probably partly because our basis is incomplete. The DFT code calculates the quasiparticle levels. Our own scripts extrapolate them in plane waves and k-points, interpolate the corrections onto the crystal's denser bands, and for heavy atoms may estimate spin–orbit coupling from its effect in r²SCAN."}, "notes": ["G₀W₀ from r²SCAN, by the DFT code, on the structure that r²SCAN+rVV10 relaxed in the DFT code, with the screening's full dependence on frequency and without spin–orbit coupling or phonons."], "caution": "Some of these results are doubtful; see the notes after them.", "structure": {"cell": {"a": 4.325, "b": 19.093, "c": 13.23}, "sites": [["Ba", "4a", 0, 0.1134, 0], ["Ba", "4a", 0, 0.129, 0.3735], ["Bi", "4a", 0, 0.2163, 0.6632], ["In", "4a", 0, 0.442, 0.2438], ["Se", "4a", 0, 0.045, 0.6322], ["Se", "4a", 0, 0.2847, 0.0177], ["Se", "4a", 0, 0.3125, 0.32], ["Se", "4a", 0, 0.3585, 0.6843], ["Se", "4a", 0, 0.4957, 0.914]], "relaxed_in": "r²SCAN+rVV10", "starting_structure": "a measured one from the Crystallography Open Database"}, "values": {"band_gap_by_G₀W₀_from_r²SCAN_in_eV": 2.08, "least_direct_gap_by_G₀W₀_from_r²SCAN_in_eV": 2.37, "excess_of_the_least_direct_gap_over_the_band_gap_by_G₀W₀_from_r²SCAN_in_eV": 0.29}, "notes_on_the_results": {"notes": ["Band gap by G₀W₀: 2.08 eV, indirect, from a point near k = (0.26, 1, 0) to Γ. The least direct gap is 2.37 eV, at Γ. Here k is in the reciprocal axes of the conventional cell.", "In r²SCAN without rVV10, G₀W₀'s two edge states lie 1.43 eV apart. With bare exact exchange in place of r²SCAN's exchange and correlation they would lie 6.6 eV apart, so screening takes back 4.5 eV. The quasiparticles' weights Z are 0.77 at the top and 0.79 at the bottom.", "Convergence: 10 k-points, with the screening and the empty bands cut off at 100 eV, give an unconverged 1.97 eV. Extrapolating the mesh, from 5 and 10 points, changes that by +0.03 eV. Extrapolating the basis, by runs with harder PAW files and cutoffs of up to 260 eV on a coarser mesh, and by a remainder that is fitted to higher cutoffs in small cells, changes it by +0.08 eV. An edge lies between the mesh's points, where the correction is interpolated. The numerical error is about ±0.06 eV, mostly from the basis.", "Spin–orbit coupling narrows r²SCAN's gap by 0.10 eV, and with its effect on each edge G₀W₀ would give about 1.98 eV."], "on_the_method": {"caveats": ["An edge lies between the mesh's points, where the correction is interpolated. The numerical error is about ±0.06 eV, mostly from the basis."], "uncertainty_of_the_calculation": {"band gap": "0.06 eV"}}}, "run_times": {"this_calculation": ["G₀W₀@r²SCAN quasiparticle energies with their ground state, 3 runs (18 atoms): from 2.6 min (3 k-points, 1,479 bands, 105 eV screening cutoff) to 3.0 min (5 k-points, 1,368 bands, 100 eV screening cutoff) on 4 vCPUs, summing to 8.4 min.", "G₀W₀@r²SCAN quasiparticle energies with their ground state, 2 runs (18 atoms): 92 s (10 k-points, 1,368 bands, 100 eV screening cutoff) and 4.7 min (3 k-points, 2,773 bands, 165 eV screening cutoff) on 16 vCPUs.", "G₀W₀@r²SCAN quasiparticle energies with their ground state (18 atoms, 3 k-points, 5,344 bands, 260 eV screening cutoff): 3.9 min on 60 vCPUs (AMD EPYC).", "r²SCAN+rVV10 single point with band energies, 2 runs (18 atoms, 20 k-points): 37 s (bands at 3 k-points) and 60 s (bands at 2 k-points) on 4 vCPUs (Intel Xeon).", "r²SCAN single point, 2 runs (18 atoms): 53 s (20 k-points) and 2.5 min (80 k-points) on 4 vCPUs (Intel Xeon).", "r²SCAN single point with band energies (18 atoms, 20 k-points, bands at 48 k-points): 37 s on 16 vCPUs (AMD EPYC).", "r²SCAN single point with band energies, 3 runs (18 atoms, 20 k-points): from 54 s (bands at 1 k-point) to 79 s (bands at 10 k-points) on 4 vCPUs (Intel Xeon), summing to 3.4 min.", "r²SCAN+SOC single point with band energies (18 atoms, 20 k-points, with a search for the band edges over many further k-points): 2.0 min on 16 vCPUs (Intel Xeon).", "Together these used 7.4 vCPU-hours."]}}